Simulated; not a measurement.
{"formula": "Ba3MgTa2O9", "space_group": "P-3m1", "property": "the gap and the moments in a hybrid functional", "method": {"name": "a hybrid functional, starting from the crystal as relaxed in r²SCAN", "program": "dft", "settings": {"hybrid": "r2SCAN0"}, "run_in": "r²SCAN0", "as_run": ["The DFT code calculated the crystal as relaxed in r²SCAN, with no atom moved, in r²SCAN0, which has 25% exact exchange at every range, with the rest of exchange and correlation from r²SCAN."], "in_general": "Bands and any moments are made self-consistent in the hybrid from the ground state's magnetic order, with atoms held and without spin–orbit coupling. The less a crystal screens, the more exact exchange it needs. In our tests against 125 nonmagnetic solids' measured gaps, HSE06 was mostly nearer where PBE0 gave under 5 eV, which averaged 0.5 too wide. PBE0 was nearer above. Beyond 6.5 eV both fell short. The DFT code gives the levels and the moments, and our own scripts find the band edges among them."}, "notes": ["The DFT code calculated the crystal as relaxed in r²SCAN, with no atom moved, in r²SCAN0, which has 25% exact exchange at every range, with the rest of exchange and correlation from r²SCAN."], "values": {"band_gap_by_r²SCAN0_in_eV": 5.97}, "structure": {"cell": {"a": 5.781, "c": 7.102}, "sites": [["Ba", "1a", 0, 0, 0], ["Ba", "2d", "1/3", "2/3", 0.3363], ["Mg", "1b", 0, 0, 0.5], ["Ta", "2d", "1/3", "2/3", 0.823], ["O", "3e", 0.5, 0, 0], ["O", "6i", 0.1719, 0.8281, 0.6752]], "relaxed_in": "r²SCAN", "starting_structure": "a measured one from the Crystallography Open Database"}, "notes_on_the_results": {"notes": ["Band gap (r²SCAN0): 5.97 eV, indirect, from A to Γ. The least direct gap is 6.15 eV, at Γ. r²SCAN's own gap is 3.89 eV, and its least direct gap is 4.07 eV."]}, "run_times": {"this_calculation": ["r²SCAN0 single point with band energies (15 atoms, 36 k-points, bands at 2 k-points): 24 s on 16 vCPUs (AMD EPYC)."]}}